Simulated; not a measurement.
{"formula": "Sr5Ga2P6", "space_group": "Pbam", "property": "refractive index and optical absorption", "method": {"name": "r²SCAN+rVV10 by independent particles, moved to HSE06's gap, without excitons, local fields, phonons or spin–orbit coupling", "program": "dft", "known_error": "In our tests on 54 crystals with direct gaps over 1.2 eV, it missed the refractive index measured below the gap by 3% on average, while Abbe numbers were about a quarter too high, and absorption near the edge was often only half the measured."}, "notes": ["Coordinates of k are in the reciprocal axes of the conventional cell."], "caution": "Some of these results are doubtful; see the notes after them.", "structure": {"cell": {"a": 11.736, "b": 13.356, "c": 4.13}, "sites": [["Sr", "2a", 0, 0, 0], ["Sr", "4g", 0.0818, 0.2581, 0], ["Sr", "4g", 0.1754, 0.5153, 0], ["Ga", "4h", 0.1813, 0.7127, 0.5], ["P", "4g", 0.1636, 0.8101, 0], ["P", "4h", 0.0093, 0.4161, 0.5], ["P", "4h", 0.1589, 0.1037, 0.5]], "relaxed_in": "r²SCAN+rVV10", "starting_structure": "a calculated one from the Alexandria database"}, "values": {"refractive_index_at_long_wavelengths": 2.98, "electronic_permittivity": 8.86, "refractive_index_at_589_nm": 3.55, "refractive_index_at_589_nm_by_polarisation": {"along a": 3.54, "along b": 3.57, "along c": 3.54}, "birefringence_at_long_wavelengths": 0.153, "birefringence_at_589_nm": 0.037, "abbe_number": null, "onset_of_direct_absorption_at_1_per_μm_eV": 1.53, "onset_above_band_gap_eV": 0.8, "onset_of_direct_absorption_at_10_per_μm_eV": 2.21, "direct_absorption_at_589_nm_per_μm": 7.5, "efficiency_of_an_ideal_solar_cell_0.5_μm_thick_by_direct_absorption_percent": 14.0}, "ground_state": {"method": "r²SCAN+rVV10", "program": "dft", "energy_above_hull_meV_per_atom": 18, "magnetic_order": "none"}, "notes_on_the_results": {"notes": ["Every transition is moved up by 0.41 eV, which makes the least direct gap 0.74 eV, as in HSE06. That is also its band gap, to within 0.02 eV.", "The transition across r²SCAN+rVV10's least direct gap, at a point near k = (0, 0.37, 0), is forbidden or nearly so: its Kane energy 2|p|²/m is under 0.01 eV. The first transition at that point whose mean Kane energy is 1 eV or more lies 1.50 eV higher.", "Direct absorption that is under 1 per μm, but can still matter in a thick piece, begins at the least direct gap of 0.74 eV.", "Some polarisation reaches 1 per μm at 1.35 eV, and at 1.60 eV all of them do, a spread of 0.25 eV. By axis, it is first reached at 1.60 eV along a, 1.55 eV along b and 1.35 eV along c.", "Up to 8 eV, the mean ε₂, smoothed by 0.1 eV, has peaks of 8.0 at 2.5 eV and 12 at 4.0 eV.", "Light of 589 nm lies above the direct gap, so the index there is the real part of a complex one, which we haven't tested and which can change fast with the wavelength. The mean index doesn't rise from 656 nm to 486, where it is 3.51 and 3.21, so it has no Abbe number.", "Sunlight (AM1.5G) offers 59.0 mA/cm² above the band gap of 0.73 eV, of which a film 500 nm thick on a mirror, with no reflection at its front, absorbs 34.8. With only the radiative loss of a perfect absorber with that gap, a film's efficiency would be 14.0%. That is as uncertain as the absorption near the edge.", "The shift exceeds the gap that it corrects, so the strength of the absorption near the edge is uncertain.", "The onsets share the error of HSE06's gap. In our tests on 27 semiconductors to which it gave under 1 eV, HSE06 missed the measured gap by 0.2 eV on average.", "The remaining notes are on the crystal's structure and ground state.", "In r²SCAN+rVV10, a gap as narrow as this crystal's is often half the real one, or less."]}, "run_times": {"this_property": ["HSE06 single point with band energies (26 atoms, 24 k-points, bands at 7 k-points): 25 s on 32 vCPUs (AMD EPYC).", "r²SCAN+rVV10 single point with independent-particle optics (26 atoms, 48 k-points, 274 bands, k·p interpolation between the k-points): 67 s on 16 vCPUs (AMD EPYC).", "r²SCAN+rVV10 single point with independent-particle optics (26 atoms, 48 k-points, 1 k-point for the optics, 83 empty bands): 32 s on 16 vCPUs (AMD EPYC).", "Together these used 40 vCPU-minutes."]}}